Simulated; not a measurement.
{"formula": "SrMgIn2Al", "space_group": "I-4m2", "property": "Bader charges", "method": {"name": "r²SCAN, with Bader's analysis of the density", "program": "our DFT code", "known_error": "In our tests on over 100 crystals, our DFT code's and VASP's mean charges of an element differed by 0.01 e in the median, and by about 0.3 e at most, in perchlorates, where our DFT code's match a calculation with all the electrons."}, "notes": ["A Bader charge is not an oxidation state: in a salt it's usually smaller, and in an alloy it also counts how the atoms share the space.", "Our own script averages the atoms' charges, and gives any maximum of the density on a bond between two like atoms of a non-metal or metalloid to those atoms.", "Electrons between the atoms, as in an electride, count as an atom's unless the density has a maximum there."], "values": {"mean_charges_e": {"Sr": 1.38, "Mg": 1.44, "In": -1.51, "Al": 0.21}, "mean_basin_volumes_Å3": {"Sr": 21.5, "Mg": 8.1, "In": 39.5, "Al": 22.8}}, "structure": {"cell": {"a": 4.598, "c": 12.429}, "sites": [["Sr", "2a", 0, 0, 0], ["Mg", "2c", 0, 0.5, 0.25], ["In", "4e", 0, 0, 0.3856], ["Al", "2d", 0, 0.5, 0.75]], "relaxed_in": "r²SCAN", "starting_structure": "a calculated one from the Alexandria database"}, "ground_state": {"method": "r²SCAN", "program": "our DFT code", "energy_above_hull_meV_per_atom": 9, "magnetic_order": "none"}, "run_times": {"this_property": ["Our DFT code, r²SCAN single point with Bader charges (5 atoms, 800 k-points): 23 s on 4 vCPUs (Intel Xeon)."]}}